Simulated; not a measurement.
{"formula": "Y2Ru2Zn2C", "space_group": "C2/m", "property": "Bader charges", "method": {"name": "r²SCAN, with Bader's analysis of the density", "program": "our DFT code", "known_error": "In our tests on over 100 crystals, our DFT code's and VASP's mean charges of an element differed by 0.01 e in the median, and by about 0.3 e at most, in perchlorates, where our DFT code's match a calculation with all the electrons."}, "notes": ["A Bader charge is not an oxidation state: in a salt it's usually smaller, and in an alloy it also counts how the atoms share the space.", "Our own script averages the atoms' charges, and gives any maximum of the density on a bond between two like atoms of a non-metal or metalloid to those atoms.", "Electrons between the atoms, as in an electride, count as an atom's unless the density has a maximum there."], "structure": {"cell": {"a": 10.753, "b": 3.804, "c": 7.166, "beta": 124.4}, "sites": [["Y", "4i", 0.4321, 0, 0.7123], ["Ru", "4i", 0.1956, 0, 0.0694], ["Zn", "4i", 0.1355, 0, 0.6666], ["C", "2a", 0, 0, 0]], "relaxed_in": "r²SCAN", "starting_structure": "a calculated one from the Alexandria database"}, "values": {"mean_charges_e": {"Y": 1.73, "Ru": -0.48, "Zn": -0.62, "C": -1.26}, "mean_basin_volumes_Å3": {"Y": 15.5, "Ru": 19.8, "Zn": 19.1, "C": 12.3}}, "ground_state": {"method": "r²SCAN", "program": "our DFT code", "energy_above_hull_meV_per_atom": 0, "magnetic_order": "none"}, "run_times": {"this_property": ["Our DFT code, r²SCAN single point with Bader charges (7 atoms, 756 k-points): 13 s on 16 vCPUs (AMD EPYC)."]}}